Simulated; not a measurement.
{"formula": "Sc2Pt5Al", "space_group": "Pbam", "property": "optical response and colour of a metal", "method": {"name": "r²SCAN", "program": "dft", "known_error": "In our tests on 21 metals, its reflectance near 633 nm missed the measured one by 4 percentage points in the median, but by 19 to 28 in copper, TiN and AuAl₂, and in an earlier test by 38 in VN."}, "notes": ["The spectrum is that of independent particles, without local fields or spin–orbit coupling. The free electrons' damping isn't calculated, but taken as 0.1 eV. The transitions between bands are smeared by 0.1 eV, and their lifetimes, which would smooth peaks and dips, are left out.", "A reflectance is a flat surface's at normal incidence, and the colour is that of its mirror reflection in daylight. They and ε are means over polarisations. The film is free-standing and has that mean ε, and the sunlight is AM1.5G. The sphere is far smaller than the wavelength, and a value for a range is a mean over photon energy.", "The lowest plasmon is taken as the first energy at which ε₁ rises through zero with an ε₂ under 2, or under 5 if that zero is sharp. The strongest peak of energy loss can lie far higher. Over 8 eV ε₁ often grazes zero, so the plasmon can be many eV wide, and another zero could have counted. Its energy hasn't been tested against measurement."], "values": {"unscreened_plasma_energy_of_free_electrons_eV": 2.96, "least_unscreened_plasma_energy_over_polarisations_eV": 2.59, "polarisation_of_plasmon_and_onset": "along b", "lowest_plasmon_eV": 12.58, "interband_onset_eV": null, "reflectance_percent": {"450 nm": 56, "550 nm": 60, "633 nm": 58, "650 nm": 58}, "permittivity_at_633_nm": {"ε1": 7.7, "ε2": 33}, "interband_ε2": {"0.5 eV": 41, "0.75 eV": 31, "1 eV": 24, "1.25 eV": 25, "1.5 eV": 30, "2 eV": 32, "3 eV": 16, "5 eV": 10}, "colour_CIELAB": {"L*": 82, "a*": -3, "b*": 3, "C*": 4}, "sunlight_absorbed_by_an_opaque_piece_percent": 43, "daylight_through_a_10_nm_film_percent": 14, "width_of_hyperbolic_range_eV": 0.0, "absorption_of_a_small_sphere_in_water_um2_per_um3": {"400 to 700 nm": 11, "700 to 1350 nm": 3.4}, "mean_interband_ε2_from_800_to_2500_nm": 29}, "structure": {"cell": {"a": 5.588, "b": 11.11, "c": 4.074}, "sites": [["Sc", "4g", 0.1921, 0.1405, 0], ["Pt", "2b", 0, 0, 0.5], ["Pt", "4g", 0.1985, 0.3942, 0], ["Pt", "4h", 0.0511, 0.7424, 0.5], ["Al", "2d", 0, 0.5, 0.5]], "relaxed_in": "r²SCAN", "starting_structure": "a calculated one from the Alexandria database"}, "ground_state": {"method": "r²SCAN", "program": "dft", "energy_above_hull_meV_per_atom": 3, "magnetic_order": "none"}, "notes_on_the_results": {"notes": ["The free electrons' plasma energy is 2.96 eV (2.6 along a, 3.4 along b and 2.8 along c). The plasmon is given for light polarised along b, where the crystal conducts best. That polarisation's ε₁ first rises through zero at 0.96 eV, but with an ε₂ of 29 that is too damped to count as a plasmon. The lowest zero that is sharp, or has little loss, is the plasmon at 12.58 eV.", "Up to 8 eV, the mean ε₂ of the transitions between bands has a local peak of 33 at 1.9 eV. For light polarised along b, the ε₂ of the transitions between bands is already over 1 at 0.3 eV, the lowest energy that is looked at, so no onset is given. A clear window, in which it stays under 1 just above the plasmon, is looked for only where the plasmon lies under 5 eV.", "At 633 nm, depending on the polarisation, it reflects 60% along a, 61% along b and 54% along c, a contrast of 7 points.", "The absorption of a small sphere of it in water has no strong, clear peak between 0.5 and 5 eV, but rises to 53 μm² per μm³ by 5 eV. The sphere's plasmon needs ε₁ near −3.5 and a small ε₂.", "From 3.31 eV to 3.84 eV, ε₁ is negative for one polarisation and positive for another, and that is the widest of several such stretches. But to count as hyperbolic it has to be larger in size than ε₂ in both, and no such range is 0.05 eV wide. Within that stretch it comes nearest at 3.44 eV, where ε is −1.5 + 12i along a, −0.69 + 11i along b and 0.91 + 14i along c."]}, "run_times": {"this_property": ["r²SCAN single point with independent-particle optics (16 atoms, 240 k-points, 120-point k-mesh for the optics, 262 bands, k·p interpolation between the k-points): 3.5 min on 4 vCPUs (AMD EPYC)."]}}